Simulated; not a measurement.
{"formula": "InAs", "space_group": "F-43m", "property": "point defect", "of": {"defect": "interstitial W"}, "method": {"name": "DD-RSH-CAM supercell at one k-point, with the atoms relaxed from where r²SCAN+rVV10 left them after a search in PBEsol, and corrected for its size", "program": "VASP 6.6.1, with our DFT code for the band gap and the permittivities, and pydefect 0.10.1 for the correction", "known_error": "Only four levels of V to Ni in semiconductors were checked, which were 0.5 eV from measured ones on average and up to 1.2; those tests had no relaxation in the hybrid and no 4d or 5d guest. This method failed a later check on impurities of many sorts, though it would have passed without the cases in Ge. It missed 6 of 24 measured levels, and we allowed at most a fifth. With each missed one put at a band edge, it was off by 19% of the gap on average, and a guess of mid-gap by 28%. That leaves out 82 more, which it hadn't settled or hadn't been run for. Of the 17 in hosts other than Ge it missed 3, and was off by 14%, against that guess's 25%."}, "notes": ["Those differ slightly, which adds to the error of any difference between the runs, and can by itself fail a check.", "Charges from +6 to −4 were calculated, in a supercell of 54 atoms whose images lie 12.9 Å apart. There, at one mean-value k-point, away from Γ, VASP relaxed 41 defect structures with PBEsol, and then, with r²SCAN+rVV10, the best at each charge that the defect held. A relaxation stops, often at its first step in the second functional, once it is predicted to gain under 4 meV more in the first or 8 meV in the second, and that gain is counted. One that runs out of steps may have up to 50 meV left. The size correction (after Kumagai and Oba) uses a static permittivity of 14.9, from our DFT code's perturbation theory with r²SCAN. That functional gives this crystal a direct gap of only 0.15 eV, so the permittivity is a rough one, from a coarse k-mesh that avoids the points of high symmetry.", "Each charge's spin was chosen at a k-point that splits degenerate levels, and in PBEsol unless another came close there, so a higher one may be the true one. Only its likeliest places were calculated, so a lower one may have been missed. Only the nearest neighbours are listed, so longer bonds may be left out.", "Spin–orbit coupling is left out, though it is strong in the 5d shell of W, so any level or spin that involves that shell is less sure."], "caution": "The crystal's structure or ground state is in some doubt; see the notes after the results.", "structure": {"cell": {"a": 6.082}, "sites": [["In", "4a", 0, 0, 0], ["As", "4c", 0.25, 0.25, 0.25]], "relaxed_in": "r²SCAN+rVV10", "starting_structure": "a measured one from the Crystallography Open Database"}, "values": {"stable_charges": null, "transition_levels": null}, "ground_state": {"method": "r²SCAN+rVV10", "program": "our DFT code", "energy_above_hull_meV_per_atom": 0, "magnetic_order": "none"}, "notes_on_the_results": {"notes": ["The defect's levels aren't settled, since at a charge of −3 and −4 the whole cell rearranged. Started from the same rearrangement, the perfect supercell gains nothing that matters in PBEsol, so the rearrangement is the defect's own, and reaches too far for this cell. The study goes on without counting those runs of the defect, so none of the numbers below is settled. That leaves no calculated state at a charge of −3 and −4, though one there may be stable. It may lie far lower, so any formation energy below may be far too high, and any charge beyond those that were calculated is a guess.", "VASP then relaxed the perfect cell and 13 of the defect's structures in DD-RSH-CAM, on the same lattice but without dispersion forces. The perfect cell's atoms hardly moved. The valence-band top is the perfect cell's highest level, moved by r²SCAN's step from its k-point to the true top, and the gap of 0.5 eV is DD-RSH-CAM's by our DFT code. DD-RSH-CAM's share of exact exchange falls from 100% at short range to 7% at long range, which is the inverse of the crystal's electronic permittivity, and is half way between at 0.4 Å.", "As the Fermi level rises through the gap, the defect's charge goes from +3 to +2, then +1, then 0. (+3/+2) isn't settled: at a charge of +2, a further electron may well be held like the one before it, but this method can't show by how much. (+2/+1) isn't settled: at a charge of +2, a further electron may well be held like the one before it, but this method can't show by how much. (+1/0) isn't settled: at a charge of +1, a further electron may well be held like the one before it, but this method can't show by how much. It isn't known whether the defect can turn negative.", "Counting from the valence-band top, the study from r²SCAN+rVV10's energies, in HSE06's gap of 0.4 eV, has (+3/+2) at 0.38 eV; (+2/+1) not settled; (+1/0) not settled. That puts (+3/+2) 0.04 eV below HSE06's conduction-band bottom.", "At a charge of +3, with three unpaired electrons and 89% of the atoms' spin on one W, it has 4 As at 2.51 to 2.58 Å.", "The defect's own relaxation in DD-RSH-CAM gained 0.02 eV at +6, 0.02 eV at +5, 0.02 eV at +4, 0.02 eV at +3, 0.02 eV at +2, 0.02 eV at +1, 0.02 eV at 0, 0.04 eV at −1 and 0.04 eV at −2.", "At a charge of 0, −1, −2, −3 and −4 at least one starting structure didn't settle, or rearranged the whole cell, and is left out. Where W has a partly filled d or f shell, its levels are less sure, since its starting structures and spins come from semilocal functionals, and a hybrid too can misplace such a shell.", "These further numbers aren't settled. States at a charge of −3 and −4 aren't counted, since the whole cell rearranged before the hybrid's own relaxation. If they are counted, then by DD-RSH-CAM's own states, at +6, +5, +4, +3, +2, +1, 0, −1, −2, −3 and −4, (+3/+2) lies 0.12 eV inside the conduction band, (+2/+1) lies 0.28 eV inside the conduction band, (+1/0) lies 1.05 eV inside the conduction band, the uncounted state at a charge of −3 misses being stable by 5.23 eV and the uncounted state at a charge of −4 misses being stable by 6.63 eV.", "No functional gave this defect settled charges or levels, so there are none to compare.", "Across a series of dopants between the atoms in this crystal, r²SCAN+rVV10 and HSE06 only partly agree on the trend of the levels that both give as values. Among 6 dopants, 15 pairs of those levels have the same charges and lie at least 5% of the gap apart in some functional, and both put 11 of these pairs in the same order. That leaves out any level that one of them doesn't settle, on which they may agree less. On whether a dopant can turn positive, negative, both or neither anywhere in the gap, they agree for 11 of the 11 whose stable charges both give. DD-RSH-CAM has too few of those levels to be compared.", "The remaining notes are on the crystal's structure and ground state.", "In r²SCAN+rVV10, a gap as narrow as this crystal's is often half the real one, or less."]}, "run_times": {"this_property": ["Our DFT code, r²SCAN DFPT permittivity and Born charges with their ground state (2 atoms, 9×9×9 k-mesh, 14×14×14 k-mesh for the density and further k-points of its own for the field's response): 18 s on 4 vCPUs (Intel Xeon).", "Our DFT code, RPA@r²SCAN dielectric matrix at one q-point with its ground state (2 atoms, 2×2×2 k-mesh, 505 empty bands, 150 eV screening cutoff): 3 s on 4 vCPUs (Intel Xeon).", "Our DFT code, DD-RSH-CAM single point (2 atoms, 7×7×7 k-mesh): 9 s on 16 vCPUs (Intel Xeon).", "Our DFT code, DD-RSH-CAM's screened stand-in single point with band energies, 2 runs (2 atoms, 7×7×7 k-mesh): 13 s (bands at 1 k-point) and 17 s (bands at 2 k-points) on 16 vCPUs (Intel Xeon).", "Our DFT code, r²SCAN single point, 2 runs (2 atoms): 2 s (6×6×6 k-mesh) and 6 s (9×9×9 k-mesh) on 4 vCPUs (AMD EPYC 9R45).", "Our DFT code, r²SCAN single point with band energies, 4 runs (2 atoms, 7×7×7 k-mesh): from 3 s (bands at 2 k-points) to 5 s (bands at 4 k-points) on 4 vCPUs, summing to 16 s.", "Our DFT code, HSE06 single point with band energies, 2 runs (2 atoms, 7×7×7 k-mesh): 5 s (bands at 1 k-point) and 17 s (bands at 2 k-points) on 16 vCPUs (AMD EPYC).", "Our DFT code, r²SCAN DFPT permittivity and Born charges with their ground state (2 atoms, 5×5×5 k-mesh): 16 s on 4 vCPUs (Intel Xeon Platinum 8488C).", "Our DFT code, r²SCAN DFPT Γ-point phonons with their ground state (2 atoms, 5×5×5 k-mesh): 31 s on 4 vCPUs (Intel Xeon Platinum 8259CL).", "pydefect, finite-size charge corrections, 70 runs: 2 to 5 s each on 4 vCPUs, summing to 2.9 min.", "Its runs, timed or not, include those on the perfect crystal, and the semilocal search for the defect's structures."]}}